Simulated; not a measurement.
{"formula": "V3W2", "space_group": "C2/m", "property": "relaxed structure and formation energy", "method": {"name": "r²SCAN", "program": "dft", "known_error": "On alloys and other crystals with few anions or none in our tests, it missed measured formation enthalpies by 0.05 eV per atom and volumes by 1.5% on average. Its competing phases and elements may have used one too. Put on one zero, their energies agreed within 0.13 meV per atom in nine of ten, but about one magnetic run in fifty ended in another state."}, "notes": ["A learned potential took the relaxation's first steps, and DFT finished it. No distortion of lower symmetry was looked for, except any that an order of spins or orbitals brings, so the crystal may be unstable against one.", "The values with spin–orbit coupling rest on a further run, with no atom moved. All the others leave it out.", "The hull is built from a list of measured and predicted phases of these elements, in the same method. Most of those were relaxed by a learned potential and then loosely by DFT, which in a few left the potential's cell as it was.", "In our tests the cohesive energies of 22 transition metals missed by 0.4 eV per atom on average, and a compound carries its elements' errors in proportion.", "The states at the Fermi level are averaged over about 0.1 eV.", "A label such as V1 counts that element's sites, in the structure's order.", "The formation energy is relative to bcc V and bcc W.", "Our list of phases has no other structure of this formula, so none was compared."], "values": {"formation_energy_eV_per_atom": -0.065, "energy_above_hull_meV_per_atom": 5, "cohesive_energy_eV_per_atom": 6.05, "band_gap_eV": 0.0, "states_at_fermi_level_per_eV_per_atom": 1.06, "unenhanced_sommerfeld_coefficient_mJ_per_K2_per_mol_of_atoms": 2.49, "density_g_per_cm3": 12.1, "volume_Å3_per_atom": 14.29, "magnetic_order": "none", "formation_energy_with_spin_orbit_eV_per_atom": -0.055, "band_gap_with_spin_orbit_eV": 0.0, "states_at_fermi_level_with_spin_orbit_per_eV_per_atom": 1.07, "dimensions_of_bonding": 3, "is_polar": false, "nearest_neighbours_Å": {"V–W": 2.6}, "neighbours": {"V1": "7 W (5 at 2.62 to 2.65 and 2 at 3.07 Å) and 7 V (3 at 2.67 to 2.70 and 4 at 3.05 to 3.06 Å)", "V2": "7 W (2 at 2.62 and 5 at 3.03 to 3.06 Å) and 7 V (6 at 2.63 to 2.70 and 1 at 3.05 Å)", "V3": "6 W (5 at 2.60 to 2.70 and 1 at 3.06 Å) and 8 V (3 at 2.63 to 2.65 and 5 at 3.05 to 3.06 Å)", "W1": "10 V (7 at 2.60 to 2.70 and 3 at 3.03 to 3.06 Å) and 4 W (1 at 2.68, 2 at 3.06 and 1 at 3.09 Å)", "W2": "10 V (5 at 2.62 to 2.68 and 5 at 3.05 to 3.07 Å) and 4 W (3 at 2.67 to 2.70 and 1 at 3.09 Å)"}, "lowest_mixture_of_other_formulas": [{"formula": "V2W", "space_group": "P-3m1", "share_of_atoms": 0.6, "formation_energy_eV_per_atom": -0.06, "structure_is_from": "Alexandria"}, {"formula": "VW", "space_group": "Imma", "share_of_atoms": 0.4, "formation_energy_eV_per_atom": -0.083, "structure_is_from": "OQMD"}], "energy_above_that_mixture_meV_per_atom": 5}, "structure": {"cell": {"a": 12.638, "b": 4.261, "c": 5.367, "beta": 98.75}, "sites": [["V", "4i", 0.0999, 0, 0.4474], ["V", "4i", 0.0999, 0, 0.9495], ["V", "4i", 0.2988, 0, 0.8493], ["W", "4i", 0.2984, 0, 0.3462], ["W", "4i", 0.4998, 0, 0.2483]], "relaxed_in": "r²SCAN", "before_relaxation": {"source": "a calculated one from the Alexandria database", "space_group": "C2/m", "cell": {"a": 12.692, "b": 4.305, "c": 5.386, "beta": 98.9}, "sites": [["V", "4i", 0.0998, 0, 0.4476], ["V", "4i", 0.0998, 0, 0.9499], ["V", "4i", 0.2986, 0, 0.8496], ["W", "4i", 0.2982, 0, 0.3463], ["W", "4i", 0.4998, 0, 0.2482]]}}, "notes_on_the_results": {"notes": ["The relaxed crystal is itself among the listed phases, one from Alexandria.", "No lower state came from starting with parallel or opposed spins."]}, "run_times": {"relaxation_and_ground_state": ["The learned potential PET-OMat, first guess at the structure, which DFT may not use (10 atoms): 10 s on 4 vCPUs (AMD EPYC).", "r²SCAN single point, 4 runs (10 atoms): from 12 s (240 k-points, light settings) to 23 s (72 k-points, spin-polarised) on 4 vCPUs (AMD EPYC), summing to 60 s.", "r²SCAN single point, 16 runs: from 10 s (10 atoms, 240 k-points, spin-polarised, light settings) to 33 s (20 atoms, 144 k-points, spin-polarised, light settings) on 16 vCPUs (AMD EPYC), summing to 4.5 min.", "r²SCAN relaxation, 2 runs (10 atoms, 5 steps): 12 s (288 k-points) and 27 s (672 k-points) on 16 vCPUs (AMD EPYC).", "r²SCAN single point with band energies (10 atoms, 360 k-points, bands at 404 k-points): 16 s on 16 vCPUs (AMD EPYC).", "r²SCAN single point with density of states (10 atoms, 162 k-points, 1,296-point k-mesh for the density of states): 12 s on 16 vCPUs (AMD EPYC).", "r²SCAN+SOC single point with density of states (10 atoms, 162 k-points, 1,296-point k-mesh for the density of states): 41 s on 16 vCPUs (AMD EPYC).", "Together these used 1.8 vCPU-hours."]}}